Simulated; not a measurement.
{"series": "MoHCp2* (Cp is cyclopentadienyl, C5H5), on the clean faces of conductors", "what_changes": "the face", "about": "These values are gathered from the members' own records, and the series may have further members that aren't given here. A pair of members is compared in the methods that have both. The methods disagree on it if two put it in opposite orders, each by more than any stated margin, and it's otherwise too close to tell if one is within that margin. Signs are counted likewise. A percentage is null where the mean size is within the margin. Agreement between methods doesn't show that they're right.", "quantities": [{"quantity": "the energy of Mo(solid) + 10 CH4(g) → MoHCp2* + 14.5 H2(g), in eV", "methods_and_checks": ["Plane-wave PAW DFT. rev-vdW-DF2 made the structures and vibrations, from starts that learned potentials proposed, and r²SCAN+rVV10, optB88-vdW and RPBE are single points on those structures. optB88-vdW is close kin to rev-vdW-DF2, so their agreement shows little, and RPBE has no dispersion, so it binds large fragments too weakly. A star marks what is adsorbed. Each fragment is alone in its cell on a clean face, where a film that grows is crowded and rough. Energies are electronic, with no zero-point energy unless they say so. Against 9 binding energies of H, O and small molecules on Ru, Rh and Ir, derived from measurements, the mean absolute error was 0.33 eV (29% of the mean size) in rev-vdW-DF2, 0.49 (43%) in r²SCAN+rVV10, 0.33 (29%) in optB88-vdW and 0.29 (25%) in RPBE. In rev-vdW-DF2, all of them were too strong. RPBE's error is mostly that of NH₃ and two alkanes, which it binds too weakly or not at all. In rev-vdW-DF2, 7 differences between them of over 0.2 eV (0.61 on average) were 25% off, and 100% had the right sign. So rev-vdW-DF2 missed our pass mark (0.2 eV and 25%, with differences under 50% off and 85% right in sign). Trends between faces are barely tested. No measured case had a halogen, a precursor or a large ligand, or was on Mo or a compound. In all 26 whole reactions that were checked against tabulated enthalpies (of metal halides, carbonyls and RuO₄), all four methods put the way from the gaseous precursor to the film too far uphill, by a mean 1.6 to 1.9 eV a molecule (47% to 57% of the mean size). Their spread doesn't show this error, and how it's shared among the steps is unknown."], "members": [{"member": "Mo(110)", "note": "It has a ring that lies on the slab, and holds its Mo by only one carbon, so it's well on the way to splitting.", "rev-vdW-DF2": 7.68, "r²SCAN+rVV10": 8.74, "optB88-vdW": 7.85, "RPBE": 11.15}, {"member": "Mo(111)", "note": "It has a ring that lies on the slab, and holds its Mo by only one carbon, so it's well on the way to splitting. In DFT 1 of its 4 starts didn't stay whole, and the lowest of those became MoCp2* + H*, so this minimum may be a high and short-lived one, whose energy is no guide to how strongly the face binds it.", "rev-vdW-DF2": 7.16, "r²SCAN+rVV10": 8.07, "optB88-vdW": 7.21, "RPBE": 10.57}, {"member": "Mo(321)", "note": "It has a ring that lies on the slab, and holds its Mo by only one carbon, so it's well on the way to splitting. In DFT 2 of its 5 starts didn't stay whole, and the lowest of those became MoH(Cp)* + (Cp)*, so this minimum may be a high and short-lived one, whose energy is no guide to how strongly the face binds it.", "rev-vdW-DF2": 6.9, "r²SCAN+rVV10": 7.77, "optB88-vdW": 7.21, "RPBE": 10.78}, {"member": "Mo₃Si(110)", "rev-vdW-DF2": 10.34, "r²SCAN+rVV10": 11.64, "optB88-vdW": 10.32, "RPBE": 13.23}, {"member": "Mo₅Si₃(110)", "rev-vdW-DF2": 9.91, "r²SCAN+rVV10": 11.16, "optB88-vdW": 9.95, "RPBE": 12.86}, {"member": "hexagonal MoSi₂(10-11)", "note": "It moves an atom of the slab by 0.9 Å, so it doesn't simply lie on the face as that was cut.", "rev-vdW-DF2": 9.88, "r²SCAN+rVV10": 10.94, "optB88-vdW": 9.98, "RPBE": 13.18}, {"member": "tetragonal MoSi₂(110)", "rev-vdW-DF2": 9.53, "r²SCAN+rVV10": 10.92, "optB88-vdW": 9.49, "RPBE": 12.72}, {"member": "tetragonal MoSi₂(112)", "rev-vdW-DF2": 10.06, "r²SCAN+rVV10": 11.29, "optB88-vdW": 10.02, "RPBE": 13.03}, {"member": "β-Mo₂N(001)", "note": "It has a ring that lies on the slab, and holds its Mo by only one carbon, so it's well on the way to splitting.", "rev-vdW-DF2": 8.61, "r²SCAN+rVV10": 9.7, "optB88-vdW": 8.66, "RPBE": 12.44}], "agreement": {"margin": 0.05, "all methods but RPBE": {"on_each_member's_sign": {"agree": 9, "disagree": 0}, "on_each_pair's_order": {"agree": 32, "disagree": 0, "too_close_to_tell": 4}}, "all methods": {"on_each_member's_sign": {"agree": 9, "disagree": 0}, "on_each_pair's_order": {"agree": 31, "disagree": 3, "too_close_to_tell": 2}}, "r²SCAN+rVV10 against rev-vdW-DF2": {"on_each_member's_sign": {"agree": 9, "disagree": 0}, "on_each_pair's_order": {"agree": 34, "disagree": 0, "too_close_to_tell": 2}, "mean_difference": 1.13, "mean_absolute_difference_as_percent_of_the_mean_size": 12.7, "mean_absolute_difference_in_changes_between_members_as_percent_of_their_mean_size": 13.5}, "optB88-vdW against rev-vdW-DF2": {"on_each_member's_sign": {"agree": 9, "disagree": 0}, "on_each_pair's_order": {"agree": 33, "disagree": 0, "too_close_to_tell": 3}, "mean_difference": 0.0689, "mean_absolute_difference_as_percent_of_the_mean_size": 1.0, "mean_absolute_difference_in_changes_between_members_as_percent_of_their_mean_size": 8.1}, "RPBE against rev-vdW-DF2": {"on_each_member's_sign": {"agree": 9, "disagree": 0}, "on_each_pair's_order": {"agree": 32, "disagree": 2, "too_close_to_tell": 2}, "mean_difference": 3.32, "mean_absolute_difference_as_percent_of_the_mean_size": 37.3, "mean_absolute_difference_in_changes_between_members_as_percent_of_their_mean_size": 27.7}}}]}